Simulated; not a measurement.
{"formula": "Cu2InAlS4", "space_group": "I-4", "property": "surface energy and band edges", "of": {"face": "(1 1 0)", "terminations": ["CuInS2, with S at 1.80 Å beneath it as cut", "S, with CuAl at 0.11 Å beneath it as cut"]}, "method": {"name": "r²SCAN on a slab, with HSE06 for the band edges that are marked so", "program": "dft", "known_error": "In our tests on ten faces, ionisation energies were on average 0.4 eV off in HSE06 and 0.8 in r²SCAN, and up to 1.1 and 1.7 too low (MgO), and seven faces' affinities 0.3 and 0.4 eV off on average, and up to 0.9 and 1.2; the surface energy is untested."}, "notes": ["The cut breaks 4.8 Cu–S (2.30 to 2.32 Å), 2.4 Al–S (2.27 Å) and 2.4 In–S (2.48 Å) bonds per nm², for the two new faces together.", "The slab's two sides differ, so its energy and stress are their means, and any pair of numbers is in the order of the terminations.", "The slab is bare and stoichiometric. A learned potential (PET-OMat) chose its cut and starting positions, from which r²SCAN relaxed it, with its middle held. A reconstruction may have been missed.", "The remaining notes are on the crystal's structure and ground state.", "r²SCAN puts Cu's and Ag's filled d levels too high, so such a compound's gap is typically 0.6 to 1.1 eV too narrow, and can close."], "values": {"mean_surface_energy_J_per_m2": 0.58, "ionisation_energy_eV": [5.35, 5.49], "electron_affinity_eV": [4.18, 4.32], "ionisation_energy_hse06_eV": [6.06, 6.22], "electron_affinity_hse06_eV": [3.99, 4.15], "mean_tensile_surface_stress_averaged_over_directions_N_per_m": 0.2, "outer_atoms_move_out_from_slab_middle_A": [{"S": {"least": -0.03, "greatest": 0.29}, "In": -0.5, "Cu": -0.56}, {"S": 0.01}]}, "structure": {"cell": {"a": 5.406, "c": 10.805}, "sites": [["Cu", "2a", 0, 0, 0], ["Cu", "2c", 0, 0.5, 0.25], ["In", "2b", 0, 0, 0.5], ["Al", "2d", 0, 0.5, 0.75], ["S", "8g", 0.2319, 0.2399, 0.8674]], "relaxed_in": "r²SCAN", "starting_structure": "a calculated one from the Materials Project", "slab": {"atoms": 40, "thickness_A": 19.1, "surface_cell": {"a": 6.62, "b": 6.62, "gamma": 109.4}}}, "ground_state": {"method": "r²SCAN", "program": "dft", "energy_above_hull_meV_per_atom": 5, "magnetic_order": "none"}, "run_times": {"this_property": ["The learned potential PET-OMat, first guess at the structure, which DFT may not use (8 atoms): 10 s on 4 vCPUs (Intel Xeon).", "The learned potential PET-OMat, screening and relaxations of candidate slabs, 4 runs (at most 128 atoms): from 51 s (1 face) to 5.0 min (14 faces) on 16 vCPUs, summing to 9.7 min.", "r²SCAN single point, 15 runs: from 16 s (24 atoms, 16 k-points, cell with vacuum) to 3.0 min (72 atoms, 40 k-points, cell with vacuum) on 16 vCPUs (AMD EPYC), summing to 12 min.", "r²SCAN single point, 5 runs: from 13 s (8 atoms, 96 k-points) to 22 s (24 atoms, 6 k-points, cell with vacuum) on 4 vCPUs (AMD EPYC), summing to 90 s.", "r²SCAN single point, 5 runs: from 6 s (8 atoms, 80 k-points) to 73 s (24 atoms, 16 k-points, cell with vacuum) on 4 vCPUs, summing to 3.2 min.", "r²SCAN single point (48 atoms, 12 k-points, cell with vacuum): 4 s on one H100 GPU.", "r²SCAN relaxation in a fixed cell, 2 runs (24 atoms, 9 k-points, cell with vacuum): 34 s (5 steps) and 2.1 min (6 steps) on 4 vCPUs.", "r²SCAN relaxation in a fixed cell (48 atoms, 6 k-points, cell with vacuum, 5 steps): 47 s on 16 vCPUs (Intel Xeon).", "r²SCAN relaxation in a fixed cell, 5 runs (cell with vacuum): from 16 s (24 atoms, 9 k-points, 5 steps) to 85 s (72 atoms, 10 k-points, 5 steps) on 16 vCPUs (AMD EPYC), summing to 3.0 min.", "r²SCAN single point with band energies, 4 runs (cell with vacuum): from 51 s (40 atoms, 16 k-points, bands at 20 k-points) to 2.4 min (72 atoms, 12 k-points, bands at 22 k-points) on 16 vCPUs (AMD EPYC), summing to 5.4 min.", "r²SCAN single point with band energies, 2 runs (8 atoms, bands at 1 k-point): 7 s (4×4×4 k-mesh) and 8 s (5×5×5 k-mesh) on 4 vCPUs (AMD EPYC).", "HSE06 single point (8 atoms, 5×5×5 k-mesh): 12 s on 16 vCPUs (AMD EPYC).", "HSE06 single point, 4 runs (cell with vacuum): from 27 s (24 atoms, 4 k-points) to 3.0 min (48 atoms, 6 k-points) on 16 vCPUs (AMD EPYC), summing to 4.6 min.", "Together these used 10 vCPU-hours and 4 s of an H100.", "These runs were for 5 cuts of its faces together."]}}